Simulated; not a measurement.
{"formula": "GdBiO3", "space_group": "Cm", "property": "magnetic ordering temperature, exchange couplings and magnons", "method": {"name": "r²SCAN fit to collinear orders' energies, with a classical Monte Carlo", "program": "The DFT code and UppASD 6.0.2", "known_error": "Our tests had too few crystals with such spins to give its error."}, "notes": ["The couplings are from the energies of collinear orders, with the relaxed crystal held. 15 runs were made, in cells of up to 20 atoms. The k-meshes have 27 to 54 points.", "The magnons are from linear spin-wave theory without anisotropy.", "The Curie–Weiss temperature is much rougher than an ordering temperature, and can have the wrong sign where couplings compete.", "A coupling's neighbours are the number of such pairs that an atom of its first site has, on average.", "With the same couplings, quantum spins S would have mean-field and Curie–Weiss temperatures (S + 1)/S times as large as these classical ones.", "The model leaves out the spins' dipolar energy, which matters where they order at a few kelvin.", "The values leave out spin–orbit coupling.", "The remaining notes are on the crystal's structure and ground state.", "With spin–orbit coupling a gap in r²SCAN is usually too narrow, so it needn't be nearer the real one than the gap without.", "r²SCAN can choose the wrong magnetic order, or give one to a crystal that really has none."], "values": {"neel_temperature_K": 1.8, "mean_field_temperature_K": 2.8, "curie_weiss_temperature_K": -2.7, "model_keeps_the_order": true, "magnon_bandwidth_meV": 0.21, "fastest_magnon_speed_km_per_s": 0.093, "slowest_magnon_speed_km_per_s": 0.05, "mean_spins_with_what_they_induce_μB": {"Gd": 7.0}, "chief_couplings": [{"pair": "Gd–Gd", "distance_Å": 4.24, "neighbours": 1, "spins": "opposed", "J_meV": -0.11}, {"pair": "Gd–Gd", "distance_Å": 4.45, "neighbours": 3, "spins": "opposed", "J_meV": -0.18}, {"pair": "Gd–Gd", "distance_Å": 4.47, "neighbours": 2, "spins": "opposed", "J_meV": -0.02}, {"pair": "Gd–Gd", "distance_Å": 6.15, "neighbours": 2, "spins": "parallel", "J_meV": -0.01}, {"pair": "Gd–Gd", "distance_Å": 6.23, "neighbours": 2, "spins": "parallel", "J_meV": 0.02}]}, "structure": {"cell": {"a": 8.934, "b": 8.693, "c": 4.452, "beta": 89.47}, "sites": [["Gd", "4b", 0, 0.2441, 0], ["Bi", "2a", 0.1872, 0, 0.5162], ["Bi", "2a", 0.7133, 0, 0.64], ["O", "2a", 0.1074, 0, 0.9812], ["O", "2a", 0.4974, 0, 0.8558], ["O", "4b", 0.0345, 0.1859, 0.4924], ["O", "4b", 0.2593, 0.3202, 0.9396]], "relaxed_in": "r²SCAN", "starting_structure": "a calculated one from the Alexandria database"}, "ground_state": {"method": "r²SCAN", "program": "dft", "energy_above_hull_meV_per_atom": 72, "magnetic_order": "antiferromagnetic"}, "notes_on_the_results": {"notes": ["They are fitted to E = −Σ J e·e over pairs of unit vectors, so a positive J favours parallel spins. There are 7 couplings, out to 6.2 Å, which take in those of longer bonds. Of the couplings, 1 is too small to tell from none, and taken as none. The fit misses the energies by 0.01 meV per spin, where those energies span 0.71 meV per spin.", "All of one atom's couplings add up to: Gd +0.72 meV. In such a sum each counts as positive where it favours this order. In the model, parallel spins lie 0.71 meV per spin above this order, with the structure held.", "In the model this order is stable against every small turn, so no spiral, canting or other order lies lower.", "The remaining notes are on the crystal's structure and ground state.", "Without spin–orbit coupling, a wide gap in r²SCAN of an oxide of Bi is typically within about 10% of the measured edge of absorption."]}, "run_times": {"this_property": ["r²SCAN single point, 11 runs (spin-polarised): from 45 s (10 atoms, 54 k-points) to 1.9 min (20 atoms, 36 k-points) on 4 vCPUs (AMD EPYC), summing to 12 min.", "r²SCAN single point, 4 runs (20 atoms, 36 k-points, spin-polarised): 26 to 50 s each on 16 vCPUs (AMD EPYC), summing to 2.5 min.", "UppASD, classical Heisenberg Monte Carlo temperature scan with the model's ground state and spin waves (4 spins and 20 couplings per cell, supercells of some thousands of spins): 19 s on 16 vCPUs (AMD EPYC).", "Together these used 95 vCPU-minutes."]}}